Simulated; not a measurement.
{"formula": "SrMgSi", "space_group": "Pnma", "property": "self-trapping of a carrier as a small polaron", "of": {"carrier": "hole"}, "method": {"name": "r²SCAN supercell at one k-point, searched from several distortions in PBEsol, with the carrier's self-interaction avoided by taking its energy from an orbital of the distorted, neutral cell and its forces from a run with a twentieth of it", "program": "VASP 6.6.1, with our DFT code for the permittivities", "known_error": "In 34 cases in oxides and halides, of which only three were free holes, it agreed with measurement on whether a carrier traps itself."}, "notes": ["A starting distortion around a single atom was calculated for Si and Sr, and for no other element.", "The remaining notes are on the crystal's structure and ground state.", "A real form can lie above another if it is made at high pressure or temperature. DFT can also misrank two forms, as r²SCAN puts rutile above anatase, and hcp Co above bcc."], "caution": "The crystal's structure or ground state is in some doubt; see the notes after the results.", "structure": {"cell": {"a": 7.82, "b": 4.597, "c": 8.476}, "sites": [["Sr", "4c", 0.0139, 0.25, 0.1843], ["Mg", "4c", 0.1427, 0.25, 0.5646], ["Si", "4c", 0.2824, 0.25, 0.8923]], "relaxed_in": "r²SCAN", "starting_structure": "a calculated one from the Materials Project"}, "values": {"trapping_energy_eV": 0.0}, "ground_state": {"method": "r²SCAN", "program": "our DFT code", "energy_above_hull_meV_per_atom": 12, "magnetic_order": "none"}, "notes_on_the_results": {"notes": ["The supercell has 48 atoms, and its images lie 11.5 Å apart. In that cell, at one mean-value k-point, away from Γ, VASP relaxed two starting distortions with PBEsol, in which none bound the hole, and then the likeliest of them with r²SCAN. In r²SCAN, at that k-point, the undistorted cell's highest filled orbital is 74% on Si and 21% on Sr, counting only what lies within spheres about the atoms.", "No self-trapped hole was found. From the likeliest starting structure it spread too far to count as localised in both functionals, even when the forces that it exerts on the atoms were artificially increased. So the trapping energy is given as 0. A large polaron, wider than the cell, isn't ruled out.", "The remaining notes are on the crystal's structure and ground state.", "The crystal lies 12 meV per atom above another structure of this formula, one built by analogy with a form of BaMgSi, in space group P4/nmm.", "In r²SCAN, a gap as narrow as this crystal's is often half the real one, or less."]}, "run_times": {"this_property": ["Our DFT code, r²SCAN single point (12 atoms, 45 k-points): 5 s on 4 vCPUs (AMD EPYC).", "Our DFT code, r²SCAN DFPT permittivity and Born charges with their ground state (12 atoms, 45 k-points): 98 s on 16 vCPUs (Intel Xeon).", "Our DFT code, r²SCAN DFPT Γ-point phonons with their ground state (12 atoms, 45 k-points): 7.0 min on 16 vCPUs (Intel Xeon)."]}}